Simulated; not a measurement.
{"title": "OH• breaking the Si–Si back bond of (*Si)₂(*SiH)Si(OH), on Si(100)-(2×1), with one H on each dimer atom", "sort": "a radical's attack on a back bond", "process": "chemical etching, by neutral molecules or atoms in a vacuum, with no ions, light or solvent", "equation": "(*Si)₂(*SiH)Si(OH) + OH(g) → Si49–O82–Si48, with the radical bridging the two atoms whose bond has parted", "notation": "A star marks an atom that is bound to the rest of the solid, a dot a dangling bond, and (g) one molecule or atom in the gas.", "surface": "Si(100)-(2×1), with one H on each dimer atom. On the reacting Si atom, OH took the place of H.", "molecules": ["OH, hydroxyl radical"], "series": [{"series": "A radical breaks one of a surface atom's bonds (the etchant: OH; the surface: Si(100)-(2×1), with one H on each dimer atom; the site: 1; the atom's end groups: (OH); the atom's bonds to the solid: 3; the atom that the radical attacks: the reacting one; the kind of bond: one to the solid)", "what_changes": "the bond", "here": "to *Si (a back bond)"}, {"series": "A radical breaks one of a surface atom's bonds (the etchant: OH; the atom's end groups: (OH); the atom's bonds to the solid: 3; the atom that the radical attacks: the reacting one; the kind of bond: one to the solid)", "what_changes": "the surface and its site, and where an atom has unlike bonds the one that breaks", "here": "Si(100)-(2×1), with one H on each dimer atom; site 1; (*Si)₂(*SiH)Si(OH); bond to *Si (a back bond)"}, {"series": "A radical breaks one of a surface atom's bonds (the etchant: OH; the surface: Si(100)-(2×1), with one H on each dimer atom; the site: 1; the atom's end groups at first: (OH); the atom that the radical attacks: the reacting one; the kind of bond: one to the solid; the earlier steps' gas: H₂O)", "what_changes": "the number of earlier steps on that atom, and where an atom has unlike bonds the one that breaks", "here": "0, (*Si)₂(*SiH)Si(OH), bond to *Si (a back bond)"}], "method": {"slab": "The slab was cut from the bulk crystal, with 7 atomic layers and an H-capped back. The lowest 2 layers and their H are held. For this record DFT relaxed all but the 32 held atoms of the slab's 81 (Si₅₆H₂₄O), in a periodic cell of 10.87 by 10.87 Å at 90° (1.18 nm²) that is 27.5 Å high.", "dft": "Plane-wave PAW DFT, with a cutoff of 540 eV (around which the plane waves fade out), a 2×2 mesh of k-points shifted from Γ by 0.5 and 0.5 of a step, Gaussian smearing of 0.01 eV and a dipole correction. Each gas is one molecule in a box, at the same cutoff. Structures were converged on r²SCAN+rVV10's own forces, to 0.03 eV/Å unless a doubt says otherwise, by our optimiser, in which a learned potential only chooses the next point. Each energy is then a single point with a search for lower electronic states, magnetic ones included. The values in HSE06-D3(BJ), rev-vdW-DF2 and RPBE are such single points on r²SCAN+rVV10's structures, and not those methods' own minima or saddles. RPBE has no dispersion term, so can put a state that dispersion binds, as it does a large adsorbed molecule, far too high.", "search": "Paths were searched with the potential PET-MAD (PET-MAD-S 1.6, learned from r²SCAN without spin), with D3(BJ) added. From 2 choices of reacting atoms it relaxed 111 poses with the bonds half made, tried to climb from 17 of them to saddles, and drove the bonds from 10 other starts, and found 7 paths, repeats included. 4 of the lowest paths were then tried in DFT. A path, or another reaction altogether, may exist. Beside those counts, a second search from 37 new starts, with another learned potential, offered DFT no further path. Paths that begin after some other reaction were refused. That was so for 3 of the first search's tries, so another reaction may come first. Products with no other broken bond were also sought from every side of the bond. In a further try DFT led the etchant to the bond along 5 open lines, which PET-MAD had helped to choose. On a line, one of the etchant's atoms was held near points 0.2 Å apart while the rest relaxed roughly, and was then let go. Saddles were sought freely from the humps of any line that ended as asked. Of 5 starts, 1 gave the step's new bonds with no other change, and 4 took the etchant to another atom or bond. That gave no whole path that could be used.", "zero_point_terms": "They are harmonic, from the vibrations of 13 atoms at and around the reacting bonds, with all the others held.", "warnings": "The optimiser's points go through the program's interface for dynamics, which can warn of a trajectory's energy whenever the search jumps to an unrelated structure. A real change of electronic state at a given structure shows against its single point, and is then listed as a doubt."}, "known_errors": ["For five abstractions of H from silanes and germane by H or Br atoms in the gas, whose measured activation energies are 0.03 to 0.22 eV, r²SCAN+rVV10 and HSE06-D3(BJ) gave no barrier, and CCSD(T) on r²SCAN+rVV10's paths was 67% too low, so all missed our mark. The highest step of one atom's removal didn't predict the measured activation energies of eight whole etches of Si and SiO₂, and missed our mark. Three of those, all by halogens or their atoms, had a stage for which no path to a stable product was found, and the other five were off by 0.8 eV on average (about 80%).", "In a random 44 steps with a whole barrier, a harder search from another seed moved that by a mean 0.04 eV (3%), and lowered no highest saddle by over 0.05 eV, but in two it found only a barrier 0.3 or 0.5 eV (5 or 48%) higher. Of eight with a partial or stray path, it lowered one by 1.05 eV (75% of those barriers' mean). Of 11 with no barrier, it gave a saddle in one. ", "Energies are electronic ones, extrapolated to no smearing, with no zero-point, thermal or entropy terms and no spin–orbit coupling. They hold for this slab and coverage, and the slab's size wasn't varied for this case.", "So the lack of a path doesn't show that this step is hard."], "doubts": ["Semilocal DFT spreads an unpaired electron too widely, which usually lowers a radical's barriers, and can remove them.", "This is the flat monohydride, whereas a wafer that was last cleaned in HF is rougher and richer in H.", "Some of these results are doubtful; see the notes after them."], "reacting_bonds": {"mechanism_searched": "The radical binds to the reacting Si atom, and the bond parts. An attack on the bond's other atom is another step.", "where_the_product's_search_began": "directly", "bonds_to_form": ["Si49–O82"], "bonds_to_break": ["Si49–Si48"]}, "outcome": "No path for this step was found, so the barrier is unknown. The search ended thus: “The etchant had already reacted where the path began.” The product is the lowest that a separate search with the potential found, relaxed by DFT. That was the first search's, and a lower one was then found. One line along which DFT led the etchant ended with the step's bonds made and parted, but only after the etchant had bound to another atom and been led on from there.", "values": [{"quantity": "barrier", "definition": "No path was found.", "eV": null}, {"quantity": "reaction energy", "definition": "The energy of the surface after the step less that of the reactants apart. It's negative where the step releases energy.", "eV": {"r²SCAN+rVV10": -2.38, "HSE06-D3(BJ)": -2.21, "rev-vdW-DF2": -2.5, "RPBE": -1.83}, "agreement": "The slab's 3 methods with dispersion agree on the sign, and span 0.29 eV, or 12% of r²SCAN+rVV10's value. RPBE, without dispersion, has the same sign as r²SCAN+rVV10.", "zero_point_term_to_add_eV": {"r²SCAN+rVV10": 0.15}}, {"quantity": "reaction energy to the lowest product found", "definition": "The step's energy, to the lowest product found, which DFT reached at the end of one of the further try's lines. No path to that product is given. This case's series take this value. Its route or site: directly. In it Si41 is bonded to Si37, Si50 and Si34; Si49 is bonded to O82, O80, Si48 and Si52; O82 is bonded to H83 and Si49. Unlike in the equation, its radical doesn't bridge the parted bond.", "eV": {"r²SCAN+rVV10": -2.53, "HSE06-D3(BJ)": -2.43, "rev-vdW-DF2": -2.61, "RPBE": -2.08}, "agreement": "The slab's 3 methods with dispersion agree on the sign, and span 0.18 eV, or 7% of r²SCAN+rVV10's value. RPBE, without dispersion, has the same sign as r²SCAN+rVV10."}], "states": {"about": "All of these are r²SCAN+rVV10's, unless a key names another method. An atom's number is its place in the cell, and a bonded neighbour is any atom within about 1.3 times the sum of the covalent radii, which at a saddle can be a mere contact. Energies count from the surface before the step, with any arriving gas far away. Stiff vibrations are the harmonic ones above 1300 cm⁻¹, of the atoms around the reacting bonds alone. Bader's charges are left out where their basins were doubtful, and on a slab with covalent bonds between like atoms, where their signs can mislead. Löwdin's are on another scale, and are too positive by the electrons that their orbitals miss, as their mean shows. Atoms' moments are Hirshfeld's. A slab's gap and edges are those of the whole thin slab at its k-points, surface states and underside included, so they aren't the material's own. Those points omit Γ, so they can overstate even the slab's gap, and serve only to compare states. Where a molecule has no bound empty level, its LUMO is a state of its box. The dipole is the whole cell's, and is positive where its positive end is on top.", "in_order": [{"state": "the surface before the step", "is": "a minimum", "lengths_Å": {"Si49–Si48": 2.36}, "stiff_vibrations_per_cm": [2141, 2146, 3843], "bonded_neighbours_Å": {"Si48": "Si36 2.35, Si56 2.36, Si49 2.36, Si33 2.38", "Si49": "O80 1.66, Si41 2.35, Si48 2.36, Si52 2.42"}, "loewdin_charges_e": {"Si48": -0.03, "Si49": 0.63, "mean of all atoms": 0.04}, "gap_eV": {"r²SCAN+rVV10": 1.65, "HSE06-D3(BJ)": 2.09}, "band_edges_from_the_vacuum_eV": {"r²SCAN+rVV10": {"highest_filled": -5.12, "lowest_empty": -3.47}, "HSE06-D3(BJ)": {"highest_filled": -5.38, "lowest_empty": -3.29}}, "dipole_e_Å": 0.11}, {"state": "the arriving gas", "is": "a molecule of HO", "stiff_vibrations_per_cm": [3717], "bonded_neighbours_Å": {"O82": "H83 0.97"}, "loewdin_charges_e": {"O82": -0.36, "mean of all atoms": 0.04}, "moments_muB": {"molecule": 1.0, "O82": 0.96}, "homo_lumo_gap_eV": {"r²SCAN+rVV10": 2.34, "HSE06-D3(BJ)": 4.1}}, {"state": "the surface after the step", "is": "a minimum", "energy_eV": -2.38, "lengths_Å": {"Si49–O82": 1.79, "Si49–Si48": 3.18}, "stiff_vibrations_per_cm": [2108, 2137, 3611, 3866], "bonded_neighbours_Å": {"Si48": "O82 1.83, Si36 2.33, Si56 2.34, Si33 2.35", "Si49": "O80 1.66, O82 1.79, Si41 2.31, Si52 2.36", "O82": "H83 0.97, Si49 1.79, Si48 1.83"}, "loewdin_charges_e": {"Si48": 0.4, "Si49": 0.92, "O82": -0.66, "mean of all atoms": 0.04}, "moments_muB": {"cell": 1.0, "Si49": 0.12}, "gap_eV": {"r²SCAN+rVV10": 0.19, "HSE06-D3(BJ)": 0.32}, "band_edges_from_the_vacuum_eV": {"r²SCAN+rVV10": {"highest_filled": -3.33, "lowest_empty": -3.14}, "HSE06-D3(BJ)": {"highest_filled": -3.3, "lowest_empty": -2.98}}, "dipole_e_Å": 0.31, "other_bonds_since_the_reactants": "Si48–O82 formed"}]}, "structures": {"about": "Positions in Å of the reacting groups and the atoms that hold them, with the vacuum along +z. The minima and saddles are r²SCAN+rVV10's. The slab is periodic in its plane, so two bonded atoms may be printed a cell apart.", "the surface before the step": "Si33 0.00 5.43 12.48; Si36 2.73 2.72 12.23; Si41 4.15 6.72 13.73; Si48 1.44 4.01 13.72; Si49 3.22 4.94 14.95; Si52 4.93 3.22 14.94; Si56 0.51 2.21 14.93; O80 2.83 5.48 16.47", "the surface after the step": "Si33 -0.04 5.45 12.45; Si36 2.76 2.77 12.29; Si41 4.19 6.74 13.68; Si48 1.25 3.91 13.65; Si49 3.70 5.12 15.27; Si52 5.03 3.19 14.98; Si56 0.43 2.11 14.91; O80 3.47 5.59 16.84; O82 1.96 4.80 15.09; H83 1.49 4.63 15.93"}, "notes_on_the_results": {"doubts": ["One of the potential's lowest adsorbed complexes reacted as DFT relaxed it, by this step or another, so there may be a way with no barrier."]}, "run_times": ["relaxations with the learned potential PET-MAD and D3(BJ) (81 atoms): 64 s on 8 vCPUs (AMD EPYC).", "r²SCAN+rVV10 relaxation, with the learned potential PET-MAD choosing the steps, 14 runs (81 to 83 atoms): 33 to 1,571 s each on 16 vCPUs (AMD EPYC, Intel Xeon).", "r²SCAN+rVV10 single point, with a search for lower electronic states, 14 runs (81 to 83 atoms): 48 to 286 s each on 16 vCPUs (AMD EPYC, Intel Xeon, Intel Xeon 6975P-C, Intel Xeon Platinum 8488C).", "search for the step's paths with the learned potential PET-MAD and D3(BJ), 2 runs (83 atoms): 2,100 to 2,157 s each on 16 vCPUs (AMD EPYC, Intel Xeon).", "starts for a second search with the learned potential PET-MAD and D3(BJ), 2 runs (83 atoms): 150 to 155 s each on 8 vCPUs (AMD EPYC, Intel Xeon).", "searches for saddles and their ends with a learned potential, and not DFT, 2 runs (83 atoms): 28 to 114 s each on one shared H100.", "r²SCAN+rVV10 relaxation of a molecule in the DFT code, with the learned potential PET-MAD choosing the steps (2 atoms): 37 s on 8 vCPUs (AMD EPYC).", "r²SCAN+rVV10 single point of a molecule in the DFT code, with a search for lower electronic states (2 atoms): 32 s on 8 vCPUs (Intel Xeon).", "r²SCAN+rVV10 search for saddles and their ends in the DFT code, with the learned potential PET-MAD choosing the steps, 2 runs (83 atoms): 4,085 to 4,097 s each on 16 vCPUs (Intel Xeon).", "search for the lowest product with the learned potential PET-MAD and D3(BJ), 2 runs (83 atoms): 269 to 443 s each on 16 vCPUs (AMD EPYC).", "rev-vdW-DF2 single point of a molecule in the DFT code, with a search for lower electronic states (2 atoms): 16 s on 8 vCPUs (AMD EPYC).", "RPBE single point of a molecule in the DFT code, with a search for lower electronic states (2 atoms): 13 s on 8 vCPUs (Intel Xeon).", "HSE06-D3(BJ) single point of a molecule in the DFT code, with a search for lower electronic states (2 atoms): 14 s on 8 vCPUs (Intel Xeon).", "rev-vdW-DF2 single point, with a search for lower electronic states, 5 runs (81 to 83 atoms): 84 to 160 s each on 16 vCPUs (AMD EPYC, Intel Xeon).", "RPBE single point, with a search for lower electronic states, 5 runs (81 to 83 atoms): 28 to 108 s each on 16 vCPUs (AMD EPYC, Intel Xeon).", "HSE06-D3(BJ) single point, with a search for lower electronic states, 2 runs (81 atoms): 189 to 276 s each on 16 vCPUs (AMD EPYC).", "HSE06-D3(BJ) single point, with a search for lower electronic states, 3 runs (83 atoms): 17 to 25 s each on one H100.", "r²SCAN+rVV10 force constants by finite differences in the DFT code, 4 runs (81 to 83 atoms): 412 to 2,004 s each on 16 vCPUs (Intel Xeon).", "r²SCAN+rVV10 force constants by finite differences in the DFT code (2 atoms): 70 s on 8 vCPUs (AMD EPYC).", "search for open lines to the bond with the learned potential PET-MAD and D3(BJ) (83 atoms): 708 s on 16 vCPUs (AMD EPYC).", "r²SCAN+rVV10 search for a direct attack in the DFT code, with the learned potential PET-MAD choosing the steps, 5 runs (83 atoms): 2,029 to 4,225 s each on 16 vCPUs (Intel Xeon).", "search for an intact product with the learned potential PET-MAD and D3(BJ) (83 atoms): 595 s on 16 vCPUs (AMD EPYC)."]}